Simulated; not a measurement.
{"formula": "SrAu2As4", "space_group": "Fddd", "property": "optical response and colour of a metal", "method": {"name": "r²SCAN+rVV10", "program": "dft", "known_error": "In our tests on 21 metals, its reflectance near 633 nm missed the measured one by 4 percentage points in the median, but by 19 to 28 in copper, TiN and AuAl₂, and in an earlier test by 38 in VN."}, "notes": ["The spectrum is that of independent particles, without local fields or spin–orbit coupling. The free electrons' damping isn't calculated, but taken as 0.1 eV. The transitions between bands are smeared by 0.1 eV, and their lifetimes, which would smooth peaks and dips, are left out.", "A reflectance is a flat surface's at normal incidence, and the colour is that of its mirror reflection in daylight. They and ε are means over polarisations. The film is free-standing and has that mean ε, and the sunlight is AM1.5G. The sphere is far smaller than the wavelength, and a value for a range is a mean over photon energy.", "r²SCAN+rVV10 puts the filled d bands of Au too high, so any transitions from them begin too low, in a true metal by some tenths of an eV."], "caution": "Some of these results are doubtful; see the notes after them.", "values": {"unscreened_plasma_energy_of_free_electrons_eV": null, "polarisation_of_plasmon_and_onset": "none, as they are those of the mean ε", "lowest_plasmon_eV": null, "interband_onset_eV": 0.75, "reflectance_percent": {"450 nm": 47, "550 nm": 45, "633 nm": 42, "650 nm": 42}, "permittivity_at_633_nm": {"ε1": 19, "ε2": 9.7}, "interband_ε2": {"0.5 eV": 0.0, "0.75 eV": 0.99, "1 eV": 2.0, "1.25 eV": 2.6, "1.5 eV": 3.9, "2 eV": 9.9, "3 eV": 19, "5 eV": 10}, "colour_CIELAB": {"L*": 73, "a*": -1, "b*": -2, "C*": 3}, "sunlight_absorbed_by_an_opaque_piece_percent": 58, "daylight_through_a_10_nm_film_percent": 26, "width_of_hyperbolic_range_eV": 0.0, "absorption_of_a_small_sphere_in_water_um2_per_um3": {"400 to 700 nm": 6.7, "700 to 1350 nm": 1.0}, "mean_interband_ε2_from_800_to_2500_nm": 1.9}, "structure": {"origin_choice": 2, "cell": {"a": 6.34, "b": 9.477, "c": 22.611}, "sites": [["Sr", "8a", 0.125, 0.125, 0.125], ["Au", "16g", 0.125, 0.125, 0.2989], ["As", "32h", 0.0426, 0.0067, 0.5526]], "relaxed_in": "r²SCAN+rVV10", "starting_structure": "a calculated one, made by putting other elements into a structure from the Materials Project or the Crystallography Open Database and relaxing it with the learned potential PET-OMat"}, "ground_state": {"method": "r²SCAN+rVV10", "program": "dft", "energy_above_hull_meV_per_atom": 44, "magnetic_order": "none"}, "notes_on_the_results": {"notes": ["In this method it is a semimetal, whose few free carriers depend on how the Fermi level is smeared. Their plasma energy comes out about 0.6 eV (0.7 along a, 0.4 along b and 0.6 along c), which is too rough to count as a value, and the plasmon gets none either.", "Up to 8 eV, the mean ε₂ of the transitions between bands has a local peak of 20 at 3.1 eV. It first reaches 1 at 0.75 eV.", "At 633 nm, depending on the polarisation, it reflects 41% along a, 45% along b and 41% along c, a contrast of 5 points by the unrounded values.", "The absorption of a small sphere of it in water has no strong, clear peak between 0.5 and 5 eV, but rises to 57 μm² per μm³ by 5 eV. The sphere's plasmon needs ε₁ near −3.5 and a small ε₂.", "From 3.45 eV to 4.78 eV, ε₁ is negative for one polarisation and positive for another. But to count as hyperbolic it has to be larger in size than ε₂ in both, and no such range is 0.05 eV wide. Within that stretch it comes nearest at 3.67 eV, where ε is 4.9 + 16i along a, −5.9 + 19i along b and 2.8 + 13i along c.", "The remaining notes are on the crystal's structure and ground state.", "The ground state's bands, in r²SCAN+rVV10, touch or overlap only slightly, and that functional can close a real gap."]}, "run_times": {"this_property": ["r²SCAN+rVV10 single point with independent-particle optics (14 atoms, 189 k-points, 214 bands, k·p interpolation between the k-points): 88 s on 16 vCPUs (Intel Xeon)."]}}